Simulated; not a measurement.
{"formula": "Ag4USe5", "space_group": "I4/m", "property": "band gap", "method": {"name": "HSE06, without phonons or spin–orbit coupling", "program": "dft", "known_error": "In our tests HSE06 left no gap in two magnets that are measured to have one of about 1 eV or more."}, "notes": ["The calculation keeps the crystal's symmetry, so it could miss a gap that needs orbitals or charges to order, or atoms to pair.", "The remaining notes are on the crystal's structure and ground state.", "A partly filled 5f shell has several states in r²SCAN, and a calculation can end in one that is up to 0.1 eV per atom above the lowest, with another gap and another ranking of the magnetic orders.", "The ground state's moments on uranium are the spins alone, without the orbital moments that spin–orbit coupling brings. The real moments on uranium, and their order, may be quite different, or they may vanish.", "r²SCAN puts the filled 5f levels of uranium too high and the empty ones too low, which can close a gap.", "r²SCAN can give a metal moments that are too large, or that the real one lacks, and can choose the wrong order."], "values": {"band_gap_eV": 0.0}, "structure": {"cell": {"a": 8.939, "c": 5.593}, "sites": [["Ag", "8h", 0.209, 0.3909, 0], ["U", "2a", 0, 0, 0], ["Se", "2b", 0, 0, 0.5], ["Se", "8h", 0.0837, 0.7013, 0]], "relaxed_in": "r²SCAN", "starting_structure": "a calculated one from the Alexandria database"}, "ground_state": {"method": "r²SCAN", "program": "dft", "energy_above_hull_meV_per_atom": 23, "band_gap_eV": 0.0, "band_gap_with_spin_orbit_eV": 0.0, "magnetic_order": "antiferromagnetic"}, "run_times": {"this_property": ["HSE06 single point with band energies, 2 runs (20 atoms, 45 k-points, bands at 10 k-points, spin-polarised): 12 to 17 min each on 32 vCPUs.", "PBEsol+U single point, 4 runs (20 atoms, 8 k-points, spin-polarised): 22 s to 4.4 min each on 4 vCPUs (AMD EPYC), summing to 6.9 min.", "PBEsol+U single point, 4 runs (20 atoms, 8 k-points, spin-polarised): 2.0 to 5.5 min each on 16 vCPUs, summing to 14 min.", "PBEsol+U search for the lowest filling of the orbitals (20 atoms, 8 k-points, spin-polarised, light settings): 1.9 min on 4 vCPUs (AMD EPYC).", "Together these used 20 vCPU-hours."]}}